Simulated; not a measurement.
{"defect": "interstitial Ga", "place": "1.3 Å into the amorphous HfO₂ from interface 2, amorphous InGa₃Zn₂O₈ over amorphous HfO₂", "stack": "amorphous HfO₂ on amorphous InGa₃Zn₂O₈", "series": ["interstitial Ga in a stack of amorphous HfO₂ on amorphous InGa₃Zn₂O₈, by its depth at interface 2, amorphous InGa₃Zn₂O₈ over amorphous HfO₂"], "model": "The clean cell has 260 atoms and is 11.0 × 11.0 Å in the plane. It repeats 14 Å of amorphous InGa₃Zn₂O₈ and 12 Å of amorphous HfO₂, with no vacuum. The periodic stack has 14 Å of amorphous InGa₃Zn₂O₈ and 12 Å of amorphous HfO₂, with two abrupt interfaces and no hydrogen. Both glasses were melted and quenched together, with walls to keep their cations from mixing, on the learned potential NEP89, and then annealed on the learned potential PET-MAD, while a restraint kept the layers from polarising along the normal. This one was chosen from 8 that r²SCAN relaxed, by their energies, gaps, built-in fields and odd coordinations. It was quenched as InGaZnO₄, and Ga then replaced half of the In, evenly in depth and on the sites with fewer neighbours. r²SCAN aged it by keeping whichever of 601 local disturbances lowered it, and relaxed its atoms and its period at a fixed area. The glass rearranged on that replacement, with atoms moving by up to 2.3 Å, so a site may have other neighbours than in the InGaZnO₄ stack. It is one model of many possible local structures.", "method": "Plane-wave PAW DFT in our DFT code, with waves that fade out about a cutoff of 510 eV and end at 561, the one k-point (¼, ¼, ¼) and 0.01 eV of Gaussian smearing. The meta-GGA r²SCAN and the screened hybrid HSE06 each relaxed all the atoms, at a fixed lattice. The learned potential PET-MAD, which knows no charge, relaxed 126 starts near this site and proposed 32 forms. Rough neutral single points, and then the relaxed states' orbitals, suggested which charges could be stable with the Fermi level between about -0.2 and 4.4 eV on HSE06's scale below. No charge past ±4 was tried, nor past ±2 in a cell that differs from the clean one only by an O atom or an added H. r²SCAN relaxed the likeliest forms, and some that were built by rule, with the charge +3, +2, +1 or 0. In each charge that it held, it also relaxed any new form among the lowest two that another learned potential found from those forms and 32 or more distortions. That search had two rounds, whose starts and forms are counted together, repeats included. The second had more and other distortions, and handed up to twice as many forms to r²SCAN. In the end, in the model of the images, one Gaussian and its dipole were replaced, unless that gave a lower energy, by three Gaussian charges of either sign, at the defect's centre and 4 Å above and below it, which add up to its own and are fitted to the far atoms' potential. The forms were then ranked again. HSE06 relaxed the lowest of them and further starts, with the charge +3, +2 or +1. Each charge's lowest state was then solved again, in every functional, with a free spin and a search for lower electronic states. A charge counts only if it stays at the defect. Its periodic images are removed by this study's own solution of Komsa and Pasquarello's model, with a Gaussian charge and a fitted dipole between layers of calculated permittivity, lined up at the far atoms. As a check, HSE06 relaxed each state again in a cell of twice the area, without that search. A layer's band edges are calculated apart, in the same functional on a k-mesh, and lined up by the potential at its inner atoms. They are the bulk material's, and lack a thin layer's confinement, though a monolayer's are those of the lone sheet. A crystal's have r²SCAN's shift from spin–orbit coupling, which nothing else has, and a glass's lie in the tails of its bands. No energy has vibrations or temperature.", "known_errors": "Against 10 measured levels of dangling bonds at Si and SiC under SiO₂, HSE06 was 0.58 eV off on average (28% of the gap). That failed our check, as it did no better between like cases than predicting no change. On Si its +1/0 levels were on average 0.31 eV too low (28%), and its 0/−1 levels 0.13 eV too high (12%). On SiC those of a C adatom over a second-layer C, which may not be the measured centre, were 2.01 eV too high (62%). Against 46 measured levels of main-group defects in bulk crystals, placed in the middle of such stacks' channels, HSE06 gave a value for 43, and was 0.13 eV off on average (7% of the gap). That missed our marks, but beat predicting no change between like cases. Against 24 measured levels of transition metals placed likewise, HSE06 was 0.18 eV off on average (13% of the gap). That passed our check. Against 9 measured levels in insulators, which are less surely assigned, HSE06 gave a value for 7, and was 0.54 eV off on average (8% of the insulator's calculated gap), mostly too low. That missed our marks, but beat predicting no change between like cases. Against 36 measured valence offsets at insulators, HSE06 was 0.73 eV off on average (36% of their size), mostly too low. That missed our marks, but beat predicting no change between like cases. HSE06's isotropic hyperfine couplings were a median of 22% from 9 measured ones. That missed our marks, but beat predicting no change between like cases. A 4×4 k-mesh moved r²SCAN's formation energies of seven defects by up to 0.03 eV (about 1%) in a stack on Si that is 12 Å wide, and a Si vacancy's by 0.18 eV (about 5%) in one of 11 Å. The search for forms had one round unless the method says two, and it can miss a lower one, above all in a glass. After one round, a harder search put some charge over 0.1 eV lower in r²SCAN in 18 of 70 random defects, by 0.55 eV on average (19% of those formation energies) and up to 1.3. After two, a third round did so in 8 of 50 others, by 0.47 eV on average (23% of those formation energies) and up to 1.0. A state with fewer than two unpaired electrons had our DFT code's light search for lower electronic states, and its standard one lowered none of 180 such states. In 139 defects, VASP's r²SCAN levels on the same structures differed by 0.02 eV on average (0.8% of the first layer's HSE06 gap).", "notes": ["In HSE06 these atoms have left their sites in the clean stack, by up to 1.8 Å: in charge +3, O67 and O184. The energies and levels of such a charge include that rearrangement.", "In charge +3 the atoms ended in different forms in HSE06 and r²SCAN, so part of their difference is one of structure.", "In HSE06's charge +3 the stack has rebonded well beyond the defect, and an atom over 5 Å away has moved by over 1 Å. Its energy and levels include that rearrangement.", "A cell of twice the area moves HSE06's energy of charge +1 by -0.24 eV, so the values aren't converged to better than that.", "In HSE06's charge +3 the atoms that have moved or rebonded reach nearly or right across the cell, so that form may need its own periodic images. A cell of twice the area gave no check of it.", "The defect may have further levels in its own layer's wider gap, since a charge whose orbital lies in the bands of amorphous InGa₃Zn₂O₈ can't be kept on it here.", "In HSE06 the valence band of amorphous HfO₂ reaches into the gap of amorphous InGa₃Zn₂O₈, to 0.07 eV, so a level or a Fermi level under that lies in that band.", "At a level outside the gap of amorphous InGa₃Zn₂O₈, one of the two charges would in time give its carrier to those bands. It stays at the defect here, since this thin cell's gap is wider or its own atoms hold it."], "conventions": "Edges, levels and orbitals count from each functional's own valence edge of amorphous InGa₃Zn₂O₈, where that layer comes nearest to the defect. A formation energy has the Fermi level there, and exchanges atoms with α-Ga. A solid element has its r²SCAN structure, a dense k-mesh, and no spin unless it's Cr, Mn, Fe, Co or Ni. A hybrid's energy for a metal is a doubtful zero, as the program often warned there of an unstable state, and its search lowered Co and Ni by 0.1 to 0.3 eV an atom. Atoms keep their numbers in the clean stack. The near atoms' places count from the defect's centre, with z across the layers. Each is at its periodic image nearest that, so a bond may cross the cell's edge. An IAO charge is an atom's charge in our DFT code's intrinsic atomic orbitals. A distortion includes any shift of whole layers against each other, which so small a cell can exaggerate.", "band_edges_eV": {"HSE06": {"amorphous InGa₃Zn₂O₈": {"valence": 0.0, "conduction": 2.86}, "amorphous HfO₂": {"valence": 0.07, "conduction": 5.63}}, "HISS": {"amorphous InGa₃Zn₂O₈": {"valence": 0.0, "conduction": 3.81}, "amorphous HfO₂": {"valence": 0.14, "conduction": 6.5}}, "TASK": {"amorphous InGa₃Zn₂O₈": {"valence": 0.0, "conduction": 2.71}, "amorphous HfO₂": {"valence": -0.08, "conduction": 5.24}}, "r²SCAN": {"amorphous InGa₃Zn₂O₈": {"valence": 0.0, "conduction": 1.71}, "amorphous HfO₂": {"valence": -0.07, "conduction": 4.38}}}, "lowest held charges as the Fermi level rises through the gap of amorphous InGa₃Zn₂O₈": {"HSE06": ["+3"], "HISS": ["+3"], "TASK": ["+3", "+1"], "r²SCAN": ["+3"]}, "charge_transition_levels": [{"charges": "+3/+2", "eV": {"HSE06": 3.98, "HISS": 4.86, "TASK": 3.18, "r²SCAN": 3.0}, "against amorphous InGa₃Zn₂O₈": {"over the conduction edge": ["HSE06", "HISS", "TASK", "r²SCAN"]}, "in_HSE06": {"both_charges_can_be_the_lowest": false, "mass_weighted_distortion_angstrom_root_u": 34.8, "note": "The two charges differ in their bonds, so the distortion and any relaxation energy include that rebonding, which may have a barrier.", "from the edges of amorphous InGa₃Zn₂O₈, eV": {"over_valence": 3.98, "under_conduction": -1.12}, "from the edges of amorphous HfO₂, eV": {"over_valence": 3.91, "under_conduction": 1.64}, "at the fixed atoms of charge +2": {"vertical_level_eV": 1.26, "relaxation_energy_eV": 2.72}}}, {"charges": "+3/+1", "eV": {"HSE06": 3.21, "HISS": 3.93, "TASK": 2.5, "r²SCAN": 2.28}, "against amorphous InGa₃Zn₂O₈": {"over the conduction edge": ["HSE06", "HISS", "r²SCAN"], "in the gap": ["TASK"]}, "in_HSE06": {"both_charges_can_be_the_lowest": true, "mass_weighted_distortion_angstrom_root_u": 34.2, "note": "The two charges differ in their bonds, so the distortion and any relaxation energy include that rebonding, which may have a barrier.", "from the edges of amorphous InGa₃Zn₂O₈, eV": {"over_valence": 3.21, "under_conduction": -0.35}, "from the edges of amorphous HfO₂, eV": {"over_valence": 3.13, "under_conduction": 2.42}}}, {"charges": "+2/+1", "eV": {"HSE06": 2.43, "HISS": 3.0, "TASK": 1.83, "r²SCAN": 1.56}, "against amorphous InGa₃Zn₂O₈": {"in the gap": ["HSE06", "HISS", "TASK", "r²SCAN"]}, "in_HSE06": {"both_charges_can_be_the_lowest": false, "mass_weighted_distortion_angstrom_root_u": 8.0, "note": "The two charges differ in their bonds, so the distortion and any relaxation energy include that rebonding, which may have a barrier.", "from the edges of amorphous InGa₃Zn₂O₈, eV": {"over_valence": 2.43, "under_conduction": 0.43}, "from the edges of amorphous HfO₂, eV": {"over_valence": 2.36, "under_conduction": 3.2}, "at the fixed atoms of charge +2": {"vertical_level_eV": 3.58, "relaxation_energy_eV": 1.15}, "at the fixed atoms of charge +1": {"vertical_level_eV": 1.01, "relaxation_energy_eV": 1.42}, "eV in a cell of twice the area": 2.21}}], "U = E(q+1) + E(q−1) − 2E(q), in eV, by q": {"+2": {"HSE06": -1.55, "HISS": -1.86, "TASK": -1.35, "r²SCAN": -1.43}}, "charge_states": [{"charge": "+3", "formation_energy_eV": {"HSE06": -7.93, "HISS": -10.06, "r²SCAN": -5.29}, "in_HSE06": {"net_spin_moment_mu_B": 0, "atoms": [{"atom": "Ga261", "bonds_angstrom": {"O192": 1.89, "O125": 1.917, "O106": 1.921, "O100": 1.978, "O225": 1.983}, "iao_charge": 0.98}, {"atom": "Ga7", "bonds_angstrom": {"O133": 1.795, "O74": 1.859, "O181": 1.884, "O107": 1.913}, "bond_angles_degrees": [96.4, 103.8, 110.6, 113.6, 114.0, 116.5], "iao_charge": 1.1, "iao_charge_in_the_clean_stack": 1.06}, {"atom": "O224", "bonds_angstrom": {"Hf157": 2.003, "Hf145": 2.062, "Hf152": 2.11}, "bond_angles_degrees": [94.0, 107.4, 154.9], "iao_charge": -0.73, "iao_charge_in_the_clean_stack": -0.78}, {"atom": "O225", "bonds_angstrom": {"Ga261": 1.983, "Hf145": 2.101, "Hf150": 2.203, "In39": 2.241}, "bond_angles_degrees": [94.4, 100.4, 100.5, 102.7, 104.7, 148.2], "iao_charge": -0.77, "iao_charge_in_the_clean_stack": -0.79}, {"atom": "Ga10", "bonds_angstrom": {"O203": 1.809, "O222": 1.881, "O133": 1.913, "O233": 1.936, "O231": 1.981}, "iao_charge": 1.07, "iao_charge_in_the_clean_stack": 1.09}, {"atom": "O107", "bonds_angstrom": {"Ga7": 1.913, "Hf152": 2.104, "Hf145": 2.274}, "bond_angles_degrees": [88.3, 112.4, 124.0], "iao_charge": -0.8, "iao_charge_in_the_clean_stack": -0.79}, {"atom": "Ga13", "bonds_angstrom": {"O102": 1.821, "O206": 1.844, "O222": 1.92, "O110": 1.985, "O231": 1.993}, "iao_charge": 1.05, "iao_charge_in_the_clean_stack": 1.02}, {"atom": "In32", "bonds_angstrom": {"O230": 2.063, "O75": 2.136, "O70": 2.159, "O233": 2.27, "O93": 2.304, "O192": 2.383}, "iao_charge": 1.22, "iao_charge_in_the_clean_stack": 1.19}], "new_bonds_angstrom": {"Ga7–O181": 1.88, "Ga10–O231": 1.98, "Ga22–O68": 2.24, "In32–O233": 2.27, "In39–O96": 2.5, "In39–O204": 2.1, "Zn43–O245": 2.11, "Zn44–O67": 2.05, "Zn53–O184": 2.09, "O67–Hf155": 2.12, "O100–Ga261": 1.98, "O106–Ga261": 1.92, "O107–Hf145": 2.27, "O125–Ga261": 1.92, "Hf151–O205": 2.14, "Hf152–O184": 2.25, "O192–Ga261": 1.89, "O225–Ga261": 1.98}, "broken_bonds_angstrom": {"Ga7–O224": 3.59, "Ga7–O225": 2.99, "Ga10–O107": 3.03, "Ga13–O107": 3.19, "In32–O231": 2.87, "In38–O98": 2.6, "In39–O61": 3.94, "In39–O181": 3.22, "Zn43–O133": 3.72, "Zn43–O181": 2.8, "Zn44–O134": 2.98, "Zn49–O96": 3.56, "Zn50–O125": 2.53, "Zn53–O67": 3.04, "O67–Hf141": 3.19, "O67–Hf145": 4.31, "O106–Hf151": 3.35, "Hf152–O192": 3.3, "Hf153–O184": 4.17}, "largest_move_of_a_host_atom_angstrom": {"within 5 Å": 1.45, "beyond": 1.76}, "included_correction_for_periodic_images_eV": 0.46, "near_atoms_angstrom": {"Ga261": [0.0, 0.66, -0.35], "O192": [0.54, -0.96, 0.44], "O125": [-1.47, 0.78, 0.87], "O106": [-1.29, -0.3, -1.41], "O100": [1.64, 0.64, -1.46], "O225": [0.74, 2.22, 0.62], "Hf155": [-2.1, -1.36, 0.34], "Hf151": [1.86, -1.44, -1.21], "In32": [0.35, -1.19, 2.81], "O219": [-1.0, 2.6, -1.64], "O230": [-1.67, -1.4, 2.48], "O200": [0.6, -1.87, -2.69], "Hf150": [2.81, 1.88, -0.05], "In39": [-0.71, 2.37, 2.32], "Hf162": [-2.82, 1.9, -0.29], "O207": [3.38, -1.01, 0.2], "O61": [3.0, 1.21, 1.67], "O70": [-0.24, 0.75, 3.56], "Hf142": [-1.46, -1.66, -2.91], "O111": [1.95, -3.23, -0.34], "Hf145": [0.15, 3.89, -0.52], "O233": [1.43, -3.05, 2.09], "O75": [2.43, -0.81, 3.13], "Hf152": [0.49, -4.27, 0.52], "O107": [0.72, 4.86, 1.45], "O74": [3.5, 3.68, 0.75], "O181": [2.19, 2.99, 3.57], "Ga7": [2.38, 4.2, 2.14], "O93": [0.46, -1.46, 5.09], "O231": [-0.46, -3.79, 3.73], "O102": [-0.96, 3.51, 4.01], "Hf157": [2.91, -4.53, -1.72], "O224": [1.29, -5.46, -1.02], "Ga10": [1.48, -4.19, 3.65], "O203": [2.7, -3.24, 4.59], "O110": [-2.41, -5.33, 2.84], "O133": [2.89, -5.27, 2.94], "Ga13": [-0.94, 5.32, 4.14], "O222": [0.88, 5.39, 4.73], "O206": [-1.66, -5.09, 5.73]}}, "higher_forms_without_the_electronic_search": {"HSE06": [{"eV_higher": 0.08, "net_spin_moment_mu_B": 0, "new_bonds_angstrom": {"In39–O96": 2.13, "In39–O99": 2.18, "In39–O110": 2.14, "In39–O204": 2.06, "Zn49–O215": 2.03, "Zn52–O220": 2.09, "Zn53–O186": 2.05, "O61–Ga261": 1.97, "O70–Ga261": 2.0, "O102–Ga261": 1.99, "O106–Hf162": 2.11, "O125–Ga261": 2.08, "O181–Ga261": 2.09, "O225–Ga261": 1.98}, "broken_bonds_angstrom": {"In39–O61": 4.8, "In39–O70": 3.91, "In39–O181": 4.65, "In39–O225": 3.41, "Zn44–O110": 3.02, "Zn49–O98": 3.28, "Zn52–O96": 2.62, "Zn53–O204": 3.1, "O99–Hf162": 3.15, "O125–Hf155": 3.15}}], "r²SCAN": [{"eV_higher": 0.21, "net_spin_moment_mu_B": 0, "new_bonds_angstrom": {"Ga7–O181": 1.91, "Ga10–O231": 2.09, "Ga22–O68": 2.22, "Ga35–O186": 2.29, "In39–O204": 2.19, "Zn43–O245": 2.07, "Zn44–O67": 2.1, "Zn53–O184": 2.09, "O67–Hf155": 2.14, "O100–Ga261": 2.0, "O106–Hf162": 2.73, "O106–Ga261": 1.91, "O107–Hf145": 2.3, "O125–Ga261": 1.98, "Hf151–O205": 2.13, "Hf152–O184": 2.24, "O192–Ga261": 1.87, "O225–Ga261": 1.94}, "broken_bonds_angstrom": {"Ga6–O93": 2.54, "Ga7–O224": 3.52, "Ga7–O225": 3.03, "Ga10–O107": 3.1, "Ga13–O107": 3.21, "In32–O231": 2.67, "In39–O61": 3.6, "Zn43–O133": 3.62, "Zn43–O181": 3.05, "Zn44–O134": 2.63, "Zn53–O67": 2.9, "O67–Hf141": 3.26, "O67–Hf145": 4.33, "O106–Hf151": 3.44, "Hf152–O192": 3.24, "Hf153–O184": 4.15}}, {"eV_higher": 0.3, "net_spin_moment_mu_B": 0, "new_bonds_angstrom": {"Ga7–O181": 1.91, "Ga22–O68": 2.18, "In32–O233": 2.27, "Ga35–O186": 2.1, "In39–O107": 2.25, "In39–O204": 2.12, "Zn43–O245": 2.08, "Zn44–O67": 2.29, "Zn53–O184": 2.07, "O61–Ga261": 2.02, "O67–Hf155": 2.12, "O70–Ga261": 1.93, "O107–Hf145": 2.5, "O125–Ga261": 1.96, "Hf152–O184": 2.19, "O192–Ga261": 1.82, "O225–Ga261": 1.9}, "broken_bonds_angstrom": {"Ga6–O93": 2.89, "Ga7–O224": 3.35, "Ga7–O225": 2.78, "Ga10–O107": 2.91, "Ga13–O107": 3.26, "In32–O70": 2.88, "In39–O61": 3.62, "In39–O125": 3.06, "Zn43–O133": 3.31, "Zn43–O181": 3.0, "Zn53–O67": 2.83, "O67–Hf141": 3.36, "O67–Hf145": 4.42, "Hf152–O192": 3.29, "Hf153–O184": 4.16}}, {"eV_higher": 0.41, "net_spin_moment_mu_B": 0, "new_bonds_angstrom": {"In32–O233": 2.29, "O100–Ga261": 1.91, "O106–Hf162": 2.3, "O106–Ga261": 1.85, "O125–Ga261": 1.92, "Hf151–O205": 2.08, "Hf151–O241": 2.37, "Hf154–O214": 2.3, "Hf166–O221": 2.48, "O192–Ga261": 1.96, "O200–Ga261": 2.18}, "broken_bonds_angstrom": {"Ga13–O107": 2.43, "Zn50–O125": 2.85, "O106–Hf151": 4.21, "O109–Hf147": 3.1, "O125–Hf155": 2.98, "O129–Hf179": 2.87, "Hf151–O192": 3.42, "Hf154–O200": 3.56}}, {"eV_higher": 0.55, "net_spin_moment_mu_B": 0, "new_bonds_angstrom": {"Ga7–O181": 2.09, "In32–O233": 2.27, "In39–O96": 2.14, "In39–O99": 2.22, "In39–O110": 2.17, "In39–O204": 2.05, "Zn49–O99": 2.21, "Zn53–O186": 2.03, "O61–Ga261": 1.94, "O70–Ga261": 1.93, "O102–Ga261": 2.04, "O106–Hf162": 2.09, "O125–Ga261": 2.0, "Hf166–O221": 2.44, "O181–Ga261": 2.29, "O225–Ga261": 1.98}, "broken_bonds_angstrom": {"Ga7–O224": 2.78, "In39–O61": 4.69, "In39–O70": 3.83, "In39–O181": 4.58, "In39–O225": 3.26, "Zn44–O110": 2.95, "Zn49–O96": 2.64, "Zn53–O204": 3.09, "O99–Hf162": 3.74, "O125–Hf155": 3.04}}]}}, {"charge": "+2", "formation_energy_eV": {"HSE06": -3.94, "HISS": -5.2, "r²SCAN": -2.29}, "in_HSE06": {"net_spin_moment_mu_B": 1, "atoms": [{"atom": "Ga261", "bonds_angstrom": {"O106": 1.891, "O125": 1.913, "O192": 2.0}, "bond_angles_degrees": [84.5, 92.1, 101.9], "iao_charge": 0.67}, {"atom": "Zn50", "bonds_angstrom": {"O230": 1.908, "O96": 1.99, "O70": 2.125, "O103": 2.16}, "bond_angles_degrees": [82.8, 85.0, 85.8, 115.7, 122.7, 158.4], "iao_charge": 1.48, "iao_charge_in_the_clean_stack": 1.49}, {"atom": "O125", "bonds_angstrom": {"Ga261": 1.913, "Hf162": 2.168, "In39": 2.203}, "bond_angles_degrees": [101.9, 114.9, 127.0], "iao_charge": -0.84, "iao_charge_in_the_clean_stack": -0.94}, {"atom": "O106", "bonds_angstrom": {"Ga261": 1.891, "Hf142": 2.148, "Hf162": 2.33, "Hf155": 2.343}, "bond_angles_degrees": [85.7, 95.3, 97.0, 100.1, 115.5, 144.8], "iao_charge": -0.81, "iao_charge_in_the_clean_stack": -0.8}, {"atom": "Hf151", "bonds_angstrom": {"O200": 1.949, "O111": 2.027, "O100": 2.051, "O205": 2.076, "O207": 2.168, "O241": 2.678}, "iao_charge": 1.47, "iao_charge_in_the_clean_stack": 1.57}, {"atom": "O109", "bonds_angstrom": {"Zn60": 1.947, "Hf171": 1.971, "Hf170": 2.127}, "bond_angles_degrees": [94.5, 119.2, 138.0], "iao_charge": -0.93, "iao_charge_in_the_clean_stack": -0.94}, {"atom": "Hf147", "bonds_angstrom": {"O91": 1.929, "O63": 1.961, "O242": 2.025, "O259": 2.12, "O89": 2.12}, "iao_charge": 1.52, "iao_charge_in_the_clean_stack": 1.51}, {"atom": "Hf155", "bonds_angstrom": {"O186": 2.014, "O256": 2.028, "O189": 2.048, "O192": 2.097, "O230": 2.109, "O106": 2.343}, "iao_charge": 1.53, "iao_charge_in_the_clean_stack": 1.55}], "new_bonds_angstrom": {"O106–Hf162": 2.33, "O106–Ga261": 1.89, "O125–Ga261": 1.91, "Hf151–O205": 2.08, "Hf151–O241": 2.68, "Hf154–O214": 2.4, "O192–Ga261": 2.0}, "broken_bonds_angstrom": {"Zn50–O125": 2.53, "O106–Hf151": 3.95, "O109–Hf147": 3.02, "O125–Hf155": 3.0, "Hf151–O192": 3.56, "Hf154–O200": 3.21}, "largest_move_of_a_host_atom_angstrom": {"within 5 Å": 1.39, "beyond": 0.49}, "hirshfeld_spins": {"Ga261": 0.4, "Hf151": 0.11, "O100": 0.11, "O192": 0.08}, "hyperfine_couplings_MHz": [{"atom": "Ga261", "isotope": "Ga-69", "isotropic": 4536.1, "principal_values": [4461.7, 4467.0, 4679.5]}, {"atom": "O100", "isotope": "O-17", "isotropic": -82.0, "principal_values": [-116.9, -64.7, -64.5]}, {"atom": "O192", "isotope": "O-17", "isotropic": -80.9, "principal_values": [-105.8, -68.7, -68.3]}, {"atom": "Hf151", "isotope": "Hf-177", "isotropic": 64.2, "principal_values": [60.4, 61.2, 71.0]}], "localised_orbitals": [{"eV": 1.7, "spin": "up", "filling": 1.0, "share_on_the_near_atoms": 0.89, "largest_shares": {"Ga261": 0.39, "O100": 0.12, "O192": 0.09, "Hf151": 0.07}}, {"eV": 3.68, "spin": "down", "filling": 0.0, "share_on_the_near_atoms": 0.47, "largest_shares": {"Ga261": 0.21, "O100": 0.06, "Hf151": 0.05, "O192": 0.04}}], "included_correction_for_periodic_images_eV": 0.13, "near_atoms_angstrom": {"Ga261": [-0.03, -0.05, -0.11], "O125": [-1.04, 1.14, 1.0], "O106": [-1.59, -0.09, -1.17], "O192": [-0.46, -1.83, 0.71], "O100": [1.87, 0.8, -1.48], "O200": [0.4, -1.54, -2.38], "O61": [2.07, 1.23, 1.64], "Hf155": [-2.51, -1.42, 0.52], "Hf151": [2.16, -1.22, -1.62], "Hf162": [-2.51, 1.9, -0.4], "In39": [0.16, 2.31, 2.43], "O219": [-0.96, 2.64, -1.84], "Hf150": [2.62, 2.11, -0.02], "In32": [-0.02, -1.43, 3.12], "O207": [3.32, -0.96, 0.19], "O230": [-2.09, -1.14, 2.57], "O111": [1.81, -2.97, -0.65], "Hf142": [-1.57, -1.5, -2.79], "O256": [-3.7, 0.19, 0.24], "O189": [-2.54, -2.53, -1.2], "O70": [-0.36, 0.68, 3.7], "Zn50": [-2.39, 0.68, 3.08], "O241": [2.16, -0.55, -4.21], "O186": [-3.52, -2.93, 1.41], "O205": [3.45, -2.57, -2.55], "O96": [-3.38, 2.38, 3.36], "O103": [-3.99, -0.13, 4.3], "Hf170": [0.28, 0.57, -8.57], "Hf171": [2.89, -1.81, -8.43], "O242": [1.9, 1.76, -8.91], "O109": [1.72, -0.67, -9.53], "O89": [4.46, 2.32, -9.17], "Hf147": [2.98, 1.85, -10.61], "Zn60": [0.73, -0.79, -11.2], "O259": [1.39, 1.11, -11.8], "O91": [2.64, 3.61, -11.34], "O63": [4.23, 0.81, -11.71]}}, "change of HSE06's formation energy in a cell of twice the area, eV": -0.02, "higher_forms_without_the_electronic_search": {"r²SCAN": [{"eV_higher": 0.55, "net_spin_moment_mu_B": 1, "new_bonds_angstrom": {"O100–Ga261": 2.21, "O106–Ga261": 1.87, "O125–Ga261": 1.95, "O219–Ga261": 1.88}, "broken_bonds_angstrom": {"In39–O125": 2.64, "Zn50–O125": 2.37}}, {"eV_higher": 0.67, "net_spin_moment_mu_B": 1, "new_bonds_angstrom": {"In32–Ga261": 2.54, "Ga35–O186": 2.16, "In39–O204": 2.38, "O61–Ga261": 1.92, "O67–Hf155": 2.16, "O70–Ga261": 2.05, "O125–Ga261": 1.84, "Hf150–O207": 2.63, "Hf152–O184": 2.27, "Hf175–O189": 2.69, "O192–Ga261": 1.99, "O230–Ga261": 2.1}, "broken_bonds_angstrom": {"Ga6–O93": 3.03, "Ga7–O107": 2.76, "In32–O70": 2.85, "In32–O192": 2.9, "In39–O61": 2.73, "Zn44–O230": 2.82, "Zn50–O125": 2.56, "O67–Hf145": 4.02, "O125–Hf155": 3.04, "Hf153–O184": 3.45}}, {"eV_higher": 0.8, "net_spin_moment_mu_B": 1, "new_bonds_angstrom": {"Ga7–O181": 1.97, "In32–O233": 2.28, "In39–O96": 2.23, "In39–O110": 2.25, "In39–O204": 2.07, "Zn53–O186": 2.23, "O61–Ga261": 1.91, "O70–Ga261": 1.93, "O125–Ga261": 1.94, "O225–Ga261": 2.03}, "broken_bonds_angstrom": {"Ga7–O224": 2.82, "In39–O61": 4.28, "In39–O70": 3.17, "In39–O181": 3.83, "Zn44–O110": 2.72, "O109–Hf147": 2.85, "O125–Hf155": 3.05}}, {"eV_higher": 0.88, "net_spin_moment_mu_B": 1, "new_bonds_angstrom": {"Ga7–O181": 1.98, "Ga31–O203": 2.02, "In32–Ga261": 2.87, "In39–O204": 2.21, "O61–Ga261": 1.81, "O75–Ga261": 2.07, "O89–Hf174": 2.64, "O100–Ga261": 1.96, "Hf158–O232": 2.34, "O207–Ga261": 1.87}, "broken_bonds_angstrom": {"Ga7–O224": 2.89, "In32–O192": 2.64, "In39–O61": 3.44, "In39–O181": 3.06, "Ga40–O123": 2.59, "O100–Hf158": 3.56, "Hf151–O207": 3.36, "Hf177–O232": 2.84}}, {"eV_higher": 1.13, "net_spin_moment_mu_B": 1, "new_bonds_angstrom": {"In32–O233": 2.27, "In32–Ga261": 2.55, "In39–O107": 2.46, "In39–O204": 2.27, "O61–Ga261": 1.85, "O70–Ga261": 1.89, "O125–Ga261": 1.83}, "broken_bonds_angstrom": {"Ga6–O93": 2.75, "Ga13–O107": 2.65, "In32–O70": 3.02, "In32–O192": 2.66, "In39–O61": 3.08, "In39–O125": 3.18}}]}}, {"charge": "+1", "formation_energy_eV": {"HSE06": -1.51, "HISS": -2.2, "r²SCAN": -0.73}, "in_HSE06": {"net_spin_moment_mu_B": 0, "atoms": [{"atom": "Ga261", "bonds_angstrom": {"O106": 1.967, "O125": 1.988, "O192": 2.148, "Hf151": 2.793}, "bond_angles_degrees": [81.6, 88.8, 91.0, 96.6, 106.4, 169.2], "iao_charge": 0.35}, {"atom": "O106", "bonds_angstrom": {"Ga261": 1.967, "Hf142": 2.135, "Hf155": 2.288, "Hf162": 2.315}, "bond_angles_degrees": [86.9, 95.9, 96.2, 102.1, 117.2, 142.6], "iao_charge": -0.8, "iao_charge_in_the_clean_stack": -0.8}, {"atom": "Hf151", "bonds_angstrom": {"O200": 1.966, "O100": 1.987, "O111": 2.05, "O205": 2.1, "O207": 2.158, "Ga261": 2.793}, "iao_charge": 1.41, "iao_charge_in_the_clean_stack": 1.57}, {"atom": "O192", "bonds_angstrom": {"Hf155": 2.083, "Hf152": 2.092, "Ga261": 2.148, "In32": 2.337}, "bond_angles_degrees": [87.8, 100.2, 100.3, 106.5, 127.0, 131.2], "iao_charge": -0.75, "iao_charge_in_the_clean_stack": -0.81}, {"atom": "Hf154", "bonds_angstrom": {"O140": 2.027, "O120": 2.042, "O241": 2.064, "O71": 2.179, "O205": 2.207, "O217": 2.266, "O214": 2.627}, "iao_charge": 1.53, "iao_charge_in_the_clean_stack": 1.57}, {"atom": "O200", "bonds_angstrom": {"Hf151": 1.966, "Hf142": 2.019}, "bond_angles_degrees": [151.4], "iao_charge": -0.76, "iao_charge_in_the_clean_stack": -0.77}], "new_bonds_angstrom": {"O106–Hf162": 2.31, "O106–Ga261": 1.97, "O125–Ga261": 1.99, "Hf151–O205": 2.1, "Hf151–Ga261": 2.79, "Hf154–O214": 2.63, "O192–Ga261": 2.15}, "broken_bonds_angstrom": {"O106–Hf151": 3.84, "Hf151–O192": 3.55, "Hf154–O200": 2.99}, "largest_move_of_a_host_atom_angstrom": {"within 5 Å": 1.22, "beyond": 0.37}, "localised_orbitals": [{"eV": 1.44, "spin": "both", "filling": 1.0, "share_on_the_near_atoms": 0.89, "largest_shares": {"Ga261": 0.4, "O100": 0.08, "Hf151": 0.08, "O192": 0.07}}], "included_correction_for_periodic_images_eV": 0.03, "near_atoms_angstrom": {"Ga261": [0.0, 0.0, 0.0], "O106": [-1.62, -0.12, -1.11], "O125": [-1.21, 1.1, 1.13], "O192": [-0.51, -1.9, 0.87], "Hf151": [2.05, -1.18, -1.48], "O100": [2.28, 0.79, -1.66], "Hf155": [-2.51, -1.41, 0.56], "O200": [0.43, -1.46, -2.55], "O61": [2.14, 1.25, 1.7], "Hf162": [-2.55, 1.88, -0.39], "Hf150": [2.59, 2.05, -0.03], "In39": [0.17, 2.28, 2.46], "O219": [-1.01, 2.63, -1.85], "In32": [-0.06, -1.46, 3.12], "O207": [3.32, -1.0, 0.26], "O111": [1.66, -2.99, -0.62], "Hf142": [-1.58, -1.47, -2.76], "Hf152": [0.38, -3.78, 0.67], "O205": [3.34, -2.5, -2.47], "O241": [2.16, -0.45, -4.42], "Hf154": [2.45, -2.49, -4.49], "O120": [0.54, -2.69, -5.17], "O71": [1.8, -4.33, -3.53], "O217": [4.69, -2.13, -4.55], "O214": [3.41, -1.25, -6.6], "O140": [3.06, -3.84, -5.88]}}, "change of HSE06's formation energy in a cell of twice the area, eV": -0.24, "higher_forms_without_the_electronic_search": {"r²SCAN": [{"eV_higher": 0.38, "net_spin_moment_mu_B": 0, "new_bonds_angstrom": {"Ga7–O181": 1.99, "In32–O233": 2.29, "In32–Ga261": 2.43, "In39–O96": 2.37, "In39–O204": 2.1, "O61–Ga261": 1.87, "O70–Ga261": 1.97, "O125–Ga261": 1.93}, "broken_bonds_angstrom": {"Ga6–O93": 2.79, "Ga7–O224": 2.87, "In32–O70": 3.02, "In32–O75": 3.01, "In32–O192": 2.62, "In39–O61": 3.56, "In39–O181": 3.41, "O125–Hf155": 2.94}}, {"eV_higher": 0.42, "net_spin_moment_mu_B": 0, "new_bonds_angstrom": {"Ga7–O181": 1.98, "In32–O233": 2.29, "In32–Ga261": 2.43, "In39–O96": 2.38, "In39–O204": 2.1, "O61–Ga261": 1.87, "O64–Hf173": 2.22, "O70–Ga261": 1.96, "O89–Hf174": 2.35, "O125–Ga261": 1.93}, "broken_bonds_angstrom": {"Ga6–O93": 2.8, "Ga7–O224": 2.9, "In32–O70": 3.03, "In32–O75": 3.01, "In39–O61": 3.56, "In39–O181": 3.39, "O89–Hf173": 2.86, "O109–Hf147": 3.15, "O125–Hf155": 2.92}}, {"eV_higher": 0.55, "net_spin_moment_mu_B": 0, "new_bonds_angstrom": {"O106–Ga261": 1.95, "O125–Ga261": 1.93, "Hf150–Ga261": 2.83, "Hf151–Ga261": 2.7, "O219–Ga261": 2.0}, "broken_bonds_angstrom": {"In39–O125": 2.86}}, {"eV_higher": 0.58, "net_spin_moment_mu_B": 0, "new_bonds_angstrom": {"In32–Ga261": 2.41, "In39–O204": 2.26, "O61–Ga261": 1.88, "O70–Ga261": 1.96, "O125–Ga261": 1.9}, "broken_bonds_angstrom": {"Ga6–O93": 2.95, "Ga13–O107": 2.61, "In32–O70": 3.05, "In32–O75": 2.96, "In32–O192": 2.77, "In39–O61": 3.03, "In39–O125": 3.12}}]}}], "charges_tried_and_not_held": {"r²SCAN": {"0": "an electron lay in the stack's own empty states, wholly or in part"}}, "agreement_of_the_functionals": {"formation_energies_of_one_sign": "3 of 3"}, "run_times": ["r²SCAN relaxation in our DFT code (260 atoms): 227 s on 16 vCPUs (AMD EPYC).", "search of the defect's forms with the learned potential PET-MAD, 2 runs (261 atoms): 464 to 581 s each on 16 vCPUs (AMD EPYC, Intel Xeon).", "r²SCAN single point with a search for lower states in our DFT code (260 atoms): 201 s on 32 vCPUs (AMD EPYC).", "r²SCAN rough single points on the proposed forms in our DFT code, 8 runs (261 atoms): 214 to 540 s each on 16 vCPUs (AMD EPYC 9755, Intel Xeon 6975P-C, Intel Xeon Platinum 8488C).", "r²SCAN relaxation in our DFT code, 33 runs (260 to 261 atoms): 14 to 51 s each on one H100.", "relaxations with a learned potential, and not DFT, 6 runs (261 atoms): 12 to 27 s each on one shared H100.", "r²SCAN single point with a search for lower states in our DFT code, 7 runs (261 atoms): 18 to 34 s each on one H100.", "HSE06 relaxation in our DFT code (260 atoms): 405 s on 32 vCPUs (AMD EPYC).", "HSE06 single point with a search for lower states in our DFT code (260 atoms): 1,134 s on 32 vCPUs (AMD EPYC).", "HSE06 relaxation in our DFT code, 7 runs (261 to 521 atoms): 27 to 181 s each on one H100.", "HSE06 single point with a search for lower states in our DFT code, 6 runs (261 atoms): 64 to 119 s each on one H100.", "HISS single point with a search for lower states in our DFT code, 3 runs (261 atoms): 79 to 101 s each on one H100.", "HISS single point with a search for lower states in our DFT code (260 atoms): 1,857 s on 32 vCPUs (Intel Xeon).", "TASK single point with a search for lower states in our DFT code, 3 runs (261 atoms): 19 to 35 s each on one H100.", "TASK single point with a search for lower states in our DFT code (260 atoms): 219 s on 32 vCPUs (AMD EPYC).", "HSE06 relaxation in our DFT code (520 atoms): 54 s on one H200."]}